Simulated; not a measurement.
{"formula": "Na3ScPa2Te6", "space_group": "C2/m", "property": "band gap", "method": {"name": "HSE06, without phonons or spin–orbit coupling", "program": "dft", "known_error": "In our tests HSE06 left no gap in two magnets that are measured to have one of about 1 eV or more."}, "notes": ["The calculation keeps the crystal's symmetry, so it could miss a gap that needs orbitals or charges to order, or atoms to pair.", "The remaining notes are on the crystal's structure and ground state.", "Few compounds of Pa have been made, so a missing competing phase is likelier than usual.", "A partly filled 5f shell has several states in r²SCAN, and a calculation can end in one that is up to 0.1 eV per atom above the lowest, with another gap and another ranking of the magnetic orders. In our tests, r²SCAN's volumes for metals with moments on uranium, plutonium or americium ran from 6% too small to 15% too large.", "The ground state's moments on protactinium are the spins alone, without the orbital moments that spin–orbit coupling brings. The real moments on protactinium, and their order, may be quite different, and in many such metals they vanish.", "DFT can miss strong correlation in the 5f bands of protactinium, so the real states at the Fermi level may be quite different.", "r²SCAN+rVV10 can give a metal moments that are too large, or that the real one lacks, and can choose the wrong order."], "caution": "The crystal's structure or ground state is in some doubt; see the notes after the results.", "structure": {"cell": {"a": 7.452, "b": 12.881, "c": 8, "beta": 108.07}, "sites": [["Na", "2a", 0, 0, 0], ["Na", "4g", 0, 0.3283, 0], ["Sc", "2d", 0, 0.5, 0.5], ["Pa", "4h", 0, 0.1638, 0.5], ["Te", "4i", 0.2623, 0, 0.7405], ["Te", "8j", 0.2378, 0.3394, 0.7363]], "relaxed_in": "r²SCAN+rVV10", "starting_structure": "a calculated one from the Alexandria database"}, "values": {"band_gap_eV": 0.0}, "ground_state": {"method": "r²SCAN+rVV10", "program": "dft", "energy_above_hull_meV_per_atom": 28, "band_gap_eV": 0.0, "band_gap_with_spin_orbit_eV": 0.0, "magnetic_order": "antiferromagnetic", "kind_of_order_is_decided_in_this_method": false}, "notes_on_the_results": {"notes": ["The remaining notes are on the crystal's structure and ground state.", "The magnetic order is undecided, since the lowest states are too close to rank with confidence."]}, "run_times": {"this_property": ["HSE06 single point with band energies, 2 runs (24 atoms, 12 k-points, bands at 8 k-points, spin-polarised): 30 to 50 min each on 32 vCPUs (Intel Xeon).", "PBEsol+U single point, 3 runs (24 atoms, 4 k-points, spin-polarised): 31 s to 6.2 min each on 4 vCPUs (Intel Xeon), summing to 7.8 min.", "PBEsol+U search for the lowest filling of the orbitals (24 atoms, 4 k-points, spin-polarised, light settings): 5.5 min on 4 vCPUs (Intel Xeon).", "HSE06 single point with band energies, with its SCF unconverged, 4 runs (24 atoms, 12 k-points, bands at 8 k-points, spin-polarised): 8.7 to 16 min each on 32 vCPUs (Intel Xeon), summing to 47 min.", "Together these used 69 vCPU-hours."]}}